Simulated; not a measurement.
{"formula": "Pd(AsF6)2", "space_group": "P-1", "property": "infrared spectrum", "method": {"name": "r²SCAN+rVV10, from the harmonic vibrations at Γ and the Born charges, with those charges from Berry phases, and with the electronic permittivity in HSE06", "program": "dft", "known_error": "In our tests of r²SCAN on 200 measured infrared and Raman lines of 41 crystals, half of the frequencies were within 1.6% and nine in ten within 7%, soft ones worst, but no intensity was compared with a measurement; none of those tests was on a magnet."}, "notes": ["In our tests HSE06's electronic permittivity was 5% below the measured one in MnO, and 7 to 25% below PBEsol+U's in four oxides.", "By symmetry, the optical modes are 21Ag, seen in Raman spectra alone; and 21Au, seen in infrared spectra alone.", "Only a few kinds of bond are examined in naming a mode's motion, so it may also stretch others.", "The lines are at their harmonic, transverse frequencies. Stability away from Γ wasn't calculated. Intensities are areas, averaged over directions and for a mole of the formula as it's written. A relative one has the largest as 100, and is null where symmetry forbids the line. Only the main shares of the kinetic energy are given.", "The remaining notes are on the crystal's structure and ground state.", "Without a U, the gap in r²SCAN+rVV10 of a compound with moments on an open d shell can be several times too narrow.", "r²SCAN+rVV10 can choose the wrong magnetic order, or give one to a crystal that really has none."], "caution": "Some of these results are doubtful; see the notes after them.", "structure": {"cell": {"a": 4.863, "b": 5.332, "c": 8.384, "alpha": 105.23, "beta": 90.36, "gamma": 117.65}, "sites": [["Pd", "1a", 0, 0, 0], ["As", "2i", 0.2461, 0.487, 0.7352], ["F", "2i", -0.0205, 0.2812, 0.8583], ["F", "2i", 0.0201, 0.732, 0.4386], ["F", "2i", 0.0623, 0.716, 0.7803], ["F", "2i", 0.4203, 0.2711, 0.721], ["F", "2i", 0.4872, 0.2767, 0.357], ["F", "2i", 0.5082, 0.2775, 0.0643]], "relaxed_in": "r²SCAN+rVV10", "starting_structure": "a calculated one from the Materials Cloud three-dimensional crystals database, as copied in the data set Massive Atomic Diversity"}, "values": {"infrared_active_lines": 21, "strongest_line_cm-1": 595, "its_intensity_km_per_mol": 455, "total_intensity_km_per_mol": 3524, "highest_polar_longitudinal_frequency_cm-1": 786, "lines": [{"frequency_cm-1": 74, "symmetry": "Ag", "relative_intensity": null, "raman_active": true, "kinetic_energy": "F 66%, As 34%", "motion": "shifts AsF₆ groups"}, {"frequency_cm-1": 79, "symmetry": "Au", "relative_intensity": 2, "raman_active": false, "kinetic_energy": "F 72%, Pd 25%", "motion": "turns AsF₆ groups"}, {"frequency_cm-1": 89, "symmetry": "Ag", "relative_intensity": null, "raman_active": true, "kinetic_energy": "F 69%, As 31%", "motion": "shifts AsF₆ groups"}, {"frequency_cm-1": 94, "symmetry": "Au", "relative_intensity": 0, "raman_active": false, "kinetic_energy": "F 89%", "motion": "turns AsF₆ groups"}, {"frequency_cm-1": 100, "symmetry": "Ag", "relative_intensity": null, "raman_active": true, "kinetic_energy": "F 68%, As 32%", "motion": "shifts AsF₆ groups"}, {"frequency_cm-1": 105, "symmetry": "Au", "relative_intensity": 2, "raman_active": false, "kinetic_energy": "F 81%, Pd 17%", "motion": "turns AsF₆ groups"}, {"frequency_cm-1": 134, "symmetry": "Ag", "relative_intensity": null, "raman_active": true, "kinetic_energy": "F 88%", "motion": "turns AsF₆ groups"}, {"frequency_cm-1": 137, "symmetry": "Ag", "relative_intensity": null, "raman_active": true, "kinetic_energy": "F 96%", "motion": "turns AsF₆ groups"}, {"frequency_cm-1": 173, "symmetry": "Au", "relative_intensity": 15, "raman_active": false, "kinetic_energy": "Pd 57%, F 38%"}, {"frequency_cm-1": 175, "symmetry": "Ag", "relative_intensity": null, "raman_active": true, "kinetic_energy": "F 89%", "motion": "turns AsF₆ groups"}, {"frequency_cm-1": 177, "symmetry": "Au", "relative_intensity": 12, "raman_active": false, "kinetic_energy": "Pd 50%, F 45%"}, {"frequency_cm-1": 200, "symmetry": "Au", "relative_intensity": 6, "raman_active": false, "kinetic_energy": "F 63%, Pd 33%"}, {"frequency_cm-1": 239, "symmetry": "Au", "relative_intensity": 3, "raman_active": false, "kinetic_energy": "F 91%", "motion": "bends AsF₆ groups"}, {"frequency_cm-1": 242, "symmetry": "Ag", "relative_intensity": null, "raman_active": true, "kinetic_energy": "F 99%", "motion": "bends AsF₆ groups"}, {"frequency_cm-1": 252, "symmetry": "Au", "relative_intensity": 7, "raman_active": false, "kinetic_energy": "F 80%", "motion": "bends AsF₆ groups"}, {"frequency_cm-1": 259, "symmetry": "Ag", "relative_intensity": null, "raman_active": true, "kinetic_energy": "F 99%", "motion": "bends AsF₆ groups"}, {"frequency_cm-1": 270, "symmetry": "Ag", "relative_intensity": null, "raman_active": true, "kinetic_energy": "F 98%", "motion": "bends AsF₆ groups"}, {"frequency_cm-1": 286, "symmetry": "Au", "relative_intensity": 8, "raman_active": false, "kinetic_energy": "F 91%", "motion": "bends AsF₆ groups"}, {"frequency_cm-1": 342, "symmetry": "Au", "relative_intensity": 55, "raman_active": false, "kinetic_energy": "F 75%, As 25%", "motion": "bends AsF₆ groups"}, {"frequency_cm-1": 346, "symmetry": "Au", "relative_intensity": 64, "raman_active": false, "kinetic_energy": "F 72%, As 27%", "motion": "bends AsF₆ groups"}, {"frequency_cm-1": 350, "symmetry": "Ag", "relative_intensity": null, "raman_active": true, "kinetic_energy": "F 67%, As 33%", "motion": "bends AsF₆ groups"}, {"frequency_cm-1": 351, "symmetry": "Au", "relative_intensity": 33, "raman_active": false, "kinetic_energy": "F 83%, As 16%", "motion": "bends AsF₆ groups"}, {"frequency_cm-1": 359, "symmetry": "Ag", "relative_intensity": null, "raman_active": true, "kinetic_energy": "F 88%", "motion": "bends AsF₆ groups"}, {"frequency_cm-1": 367, "symmetry": "Ag", "relative_intensity": null, "raman_active": true, "kinetic_energy": "F 91%", "motion": "bends AsF₆ groups"}, {"frequency_cm-1": 373, "symmetry": "Ag", "relative_intensity": null, "raman_active": true, "kinetic_energy": "F 90%", "motion": "bends AsF₆ groups"}, {"frequency_cm-1": 375, "symmetry": "Au", "relative_intensity": 44, "raman_active": false, "kinetic_energy": "F 74%, As 21%", "motion": "bends AsF₆ groups"}, {"frequency_cm-1": 389, "symmetry": "Ag", "relative_intensity": null, "raman_active": true, "kinetic_energy": "F 88%", "motion": "bends AsF₆ groups"}, {"frequency_cm-1": 396, "symmetry": "Au", "relative_intensity": 33, "raman_active": false, "kinetic_energy": "F 86%", "motion": "bends AsF₆ groups"}, {"frequency_cm-1": 405, "symmetry": "Au", "relative_intensity": 31, "raman_active": false, "kinetic_energy": "F 86%", "motion": "bends AsF₆ groups"}, {"frequency_cm-1": 415, "symmetry": "Ag", "relative_intensity": null, "raman_active": true, "kinetic_energy": "F 82%, As 18%", "motion": "bends AsF₆ groups"}, {"frequency_cm-1": 487, "symmetry": "Au", "relative_intensity": 56, "raman_active": false, "kinetic_energy": "F 99%", "motion": "stretches As–F antisymmetrically"}, {"frequency_cm-1": 488, "symmetry": "Ag", "relative_intensity": null, "raman_active": true, "kinetic_energy": "F 99%", "motion": "stretches As–F antisymmetrically"}, {"frequency_cm-1": 504, "symmetry": "Au", "relative_intensity": 59, "raman_active": false, "kinetic_energy": "F 99%", "motion": "stretches As–F antisymmetrically"}, {"frequency_cm-1": 506, "symmetry": "Ag", "relative_intensity": null, "raman_active": true, "kinetic_energy": "F 99%", "motion": "stretches As–F antisymmetrically"}, {"frequency_cm-1": 595, "symmetry": "Au", "relative_intensity": 100, "raman_active": false, "kinetic_energy": "F 90%", "motion": "stretches As–F"}, {"frequency_cm-1": 634, "symmetry": "Ag", "relative_intensity": null, "raman_active": true, "kinetic_energy": "F 91%", "motion": "stretches As–F"}, {"frequency_cm-1": 721, "symmetry": "Ag", "relative_intensity": null, "raman_active": true, "kinetic_energy": "F 80%, As 20%", "motion": "stretches As–F antisymmetrically"}, {"frequency_cm-1": 721, "symmetry": "Au", "relative_intensity": 84, "raman_active": false, "kinetic_energy": "F 81%, As 19%", "motion": "stretches As–F antisymmetrically"}, {"frequency_cm-1": 728, "symmetry": "Au", "relative_intensity": 80, "raman_active": false, "kinetic_energy": "F 82%, As 18%", "motion": "stretches As–F antisymmetrically"}, {"frequency_cm-1": 733, "symmetry": "Ag", "relative_intensity": null, "raman_active": true, "kinetic_energy": "F 78%, As 22%", "motion": "stretches As–F antisymmetrically"}, {"frequency_cm-1": 747, "symmetry": "Au", "relative_intensity": 82, "raman_active": false, "kinetic_energy": "F 81%, As 19%", "motion": "stretches As–F antisymmetrically"}, {"frequency_cm-1": 767, "symmetry": "Ag", "relative_intensity": null, "raman_active": true, "kinetic_energy": "F 77%, As 23%", "motion": "stretches As–F antisymmetrically"}]}, "ground_state": {"method": "r²SCAN+rVV10", "program": "dft", "energy_above_hull_meV_per_atom": 0, "magnetic_order": "antiferromagnetic"}, "notes_on_the_results": {"notes": ["The second strongest line, at 721 cm⁻¹, is 84% as strong as the strongest, so a small error could make them change places.", "The Born charges, as means over directions and each element's atoms, are 2.38 for Pd, 4.23 for As and −0.90 for F. A line's dipole needn't follow from the mean Born charges, since their principal values run from −2.02 to −0.52 for F."]}, "run_times": {"this_property": ["r²SCAN+rVV10 finite-difference Γ-point phonons with their ground state (30 atoms, 48 k-points, spin-polarised): 84 min on 16 vCPUs (AMD EPYC).", "r²SCAN+rVV10 single point with Berry-phase polarisation, 46 runs (30 atoms, 72 k-points, spin-polarised): 2.7 to 4.3 min each on 16 vCPUs, summing to 2.7 h.", "HSE06 single point (30 atoms, 12 k-points, spin-polarised): 52 s on 16 vCPUs (AMD EPYC).", "HSE06 DFPT permittivity and Born charges with their ground state (30 atoms, 12 k-points, spin-polarised): 15 min on 32 vCPUs (AMD EPYC).", "Together these used 73 vCPU-hours."]}}